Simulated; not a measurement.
{"formula": "URu2Si2", "space_group": "I4/mmm", "property": "plasma frequency and Fermi velocity", "method": {"name": "r²SCAN", "program": "The DFT code and BoltzTraP2 26.3.1", "known_error": "In our tests on 28 metals, its plasma frequencies missed the measured ones by 13% in the median and were mostly too high, most of all in the magnets Fe and FeSn, at 1.7 and 2.6 times the measured."}, "notes": ["BoltzTraP2 interpolated the bands from 264 irreducible k-points. The sums over the Fermi surface are at 300 K, without spin–orbit coupling. The plasma frequency is Drude's, unscreened. All electrons are taken to have one mean free path λ, which isn't calculated. Correlations that make electrons heavier are left out.", "In reality an actinide's 5f bands are much changed by spin–orbit coupling and by correlation, which are left out, so these figures are only a rough guide wherever those bands reach the Fermi level.", "These are the figures of the magnetic order that is given, and can change much with that order.", "The remaining notes are on the crystal's structure and ground state.", "A partly filled 5f shell has several states in r²SCAN, and a calculation can end in one that is up to 0.1 eV per atom above the lowest, with another gap and another ranking of the magnetic orders. In our tests, r²SCAN's volumes for metals with moments on uranium ran from 4% too small to 7% too large.", "DFT can miss strong correlation in the 5f bands of uranium, so the real states at the Fermi level may be quite different.", "r²SCAN can give a metal moments that are too large, or that the real one lacks, and can choose the wrong order."], "caution": "The crystal's structure or ground state is in some doubt; see the notes after the results.", "values": {"plasma_frequency_eV": 3.61, "rms_fermi_velocity_1e5_m_per_s": 4.08, "resistivity_times_mean_free_path_1e-16_ohm_m2": 17.5, "lowest_plasma_frequency_eV": 3.15, "highest_plasma_frequency_eV": 4.38, "resistivity_times_mean_free_path_along_best_axis_1e-16_ohm_m2": 13.3, "resistivity_times_mean_free_path_along_worst_axis_1e-16_ohm_m2": 20.7, "spin_polarisation_of_current_percent": -40}, "structure": {"cell": {"a": 4.165, "c": 9.554}, "sites": [["U", "2a", 0, 0, 0], ["Ru", "4d", 0, 0.5, 0.25], ["Si", "4e", 0, 0, 0.3702]], "relaxed_in": "r²SCAN", "starting_structure": "a measured one from the Crystallography Open Database"}, "ground_state": {"method": "r²SCAN", "program": "dft", "energy_above_hull_meV_per_atom": 0, "magnetic_order": "ferromagnetic", "kind_of_order_is_decided_in_this_method": false}, "notes_on_the_results": {"notes": ["The plasma frequency is 3.15 eV in the ab plane and 4.38 along c, with a root mean square of 3.61.", "The resistivity times λ is 20.7 × 10⁻¹⁶ Ω m² in the ab plane and 13.3 along c, with a harmonic mean of 17.5.", "The mean plasma frequency is 1.97 eV for the majority spin and 3.02 eV for the minority spin, which add in squares. In these sums the two spins have 0.25 and 0.25 states per eV and atom, with root-mean-square velocities of 3.17 and 4.82 × 10⁵ m/s. With one relaxation time, the current's spin polarisation is 40%, in favour of the minority spin.", "The remaining notes are on the crystal's structure and ground state.", "The ground state's moments on uranium are the spins alone, without the orbital moments that spin–orbit coupling brings. The real moments on uranium, and their order, may be quite different, and in many such metals they vanish.", "The magnetic order is undecided, since the lowest states are too close to rank with confidence."]}, "run_times": {"this_property": ["r²SCAN single point with band energies (5 atoms, 1,152 k-points, bands at 89 k-points, spin-polarised): 46 s on 4 vCPUs (AMD EPYC).", "r²SCAN single point with band energies, 2 runs (5 atoms, 1,152 k-points, spin-polarised): 21 s (bands at 320 k-points) and 24 s (bands at 264 k-points) on 16 vCPUs (AMD EPYC).", "BoltzTraP2, band interpolation and Boltzmann transport, 2 runs (5 atoms, 10 bands): 13 s (89 irreducible k-points) and 13 s (264 irreducible k-points) on 4 vCPUs (AMD EPYC).", "Together these used 17 vCPU-minutes."]}}